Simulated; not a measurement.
{"formula": "InGaO3", "space_group": "R-3", "property": "point defect", "of": {"defect": "Ga on In's site"}, "method": {"name": "r²SCAN supercell at one k-point, searched from several starting structures in PBEsol, corrected for its size, and set against HSE06's band edges", "program": "VASP 6.6.1, with our DFT code for the band edges and the permittivity, and pydefect 0.10.1 for the correction", "known_error": "This sort of defect wasn't checked systematically, but donors' levels deeper than 0.1 eV were 0.4 eV from measured ones on average, and anion vacancies' 0.6 eV, and localised holes were up to 0.8 eV too deep; formation energies were 0.5 eV off for Schottky and Frenkel pairs, nearly all in halides, and a like calculation of neutral oxygen vacancies was 0.8 eV off."}, "notes": ["Charges from +2 to −2 were calculated, in a supercell of 80 atoms whose images lie 10.5 Å apart. There, at one mean-value k-point, away from Γ, VASP relaxed 14 defect structures with PBEsol, and then, with r²SCAN, the best at each charge that the defect held. A relaxation stops, often at its first step in the second functional, once it is predicted to gain under 4 meV more in the first or 8 meV in the second, and that gain is counted. One that runs out of steps may have up to 50 meV left. The size correction (after Kumagai and Oba) uses a static permittivity of 12.1 to 16.2 by axis.", "An electron that might trap itself beside it wasn't sought. Only the nearest neighbours are listed, so longer bonds may be left out. HSE06 often makes so wide a gap too narrow, by a few tenths of an eV or, in the widest, by over 2 eV, so levels may lie further from one edge or both than is given, and one just inside the true gap may be missed. The edges' error also passes into the formation energies of charged states, and of those with a shallow or localised carrier.", "The remaining notes are on the crystal's structure and ground state.", "The gap of an oxide of Zn, Cd, In or tetravalent Sn in r²SCAN is often half the real one."], "caution": "Some of these results are doubtful; see the notes after them.", "values": {"host_band_gap_eV": 3.42, "stable_charges": [1, 0], "transition_levels": [{"charges": "+1/0", "above_valence_band_eV": 0.79, "below_conduction_band_eV": 2.62, "kind": "hole localised at the defect"}], "formation_energy_with_fermi_level_at_valence_band_top_eV": {"+2": -0.2, "+1": -0.61, "0": 0.18}, "formation_energy_with_fermi_level_in_mid_gap_eV": 0.18, "growth_for_these_energies": {"favours_the_defect": "most", "chemical_potentials_from_elements_at_0_K_eV": {"Ga": -0.59, "In": 0.0}, "in_equilibrium_with": ["the phases into which the crystal would decompose, in its place", "solid Ga₂O₃ from the Materials Project"]}, "unpaired_electrons": {"+1": 1, "0": 0}, "capture_of_a_carrier": {"charge_before": 1, "captures": "electron", "zero_phonon_line_eV": 2.62, "relaxation_energy_eV": 1.28, "mean_phonon_energy_meV": 48, "huang_rhys_factor": 26.6, "classical_barrier_to_nonradiative_capture_eV": 0.36, "emission_peak_if_radiative_eV": 1.35, "emission_width_at_300_K_eV": 0.68}}, "structure": {"cell": {"a": 5.226, "c": 14.113}, "sites": [["In", "6c", 0, 0, 0.1382], ["Ga", "6c", 0, 0, 0.3504], ["O", "18f", 0.0223, 0.3797, 0.9216]], "relaxed_in": "r²SCAN", "starting_structure": "a calculated one from the Alexandria database"}, "ground_state": {"method": "r²SCAN", "program": "our DFT code", "energy_above_hull_meV_per_atom": 44, "magnetic_order": "none"}, "notes_on_the_results": {"notes": ["Aligned by the mean electrostatic potential, HSE06's valence-band top lies 0.77 eV below r²SCAN's, and its conduction-band bottom 0.21 eV above r²SCAN's, whose gap is 2.44 eV with the supercell's settings. Unless it is said below, a deep level stays put while those edges move, so its depth changes by that edge's shift.", "At the level (+1/0) the hole is localised on a single O (one with 3 Ga and 1 In neighbours). Its energy is taken from the orbital that it empties, in the distorted cell with that orbital filled, since r²SCAN would spread it out, and moves with the valence-band top from r²SCAN to HSE06.", "At a charge of 0, it has 6 O at 1.96 to 2.17 Å, where In had 6 O at 2.11 to 2.27 Å. At a charge of +1 the defect has the localised hole. 61% of its orbital is on one O, with 23% on another O nearby. The first O's 3 bonds to Ga, of 1.97 to 2.15 Å, change by between −0.01 and +0.54 Å, and its bond to In, of 2.27 Å, lengthens by 0.04 Å. The O moves 0.36 Å relative to those neighbours.", "At a charge of +2 it or the atoms near it can rearrange, but the best such structure that was found misses being stable by 0.41 eV where it comes nearest: it has 6 O at 1.94 to 2.14 Å, where In had 6 O at 2.11 to 2.27 Å, and lies 0.3 Å off the site, and one O atom has moved 0.8 Å off its site.", "These energies put the crystal 42 meV per atom above its competing phases of other formulas, so it is taken as level with them, which narrows the chemical potentials' range or fixes them.", "At a charge of +1 the defect can capture an electron from the conduction-band bottom, which frees 2.62 eV. The atoms then move, by 3.2 amu^½ Å in mass-weighted distance, and give 1.28 eV to phonons, so the emission peaks at 1.35 eV. Of that relaxation, 0.31 eV is the correction for the cell's size, mostly for the ions' polarisation beyond it. The motion and its forces are only those within the cell. By the forces that set off that motion, the phonons' mean energy is 48 meV, and so the Huang–Rhys factor is 27. That makes the band 0.58 eV wide at half its height in the cold, and 0.68 eV at 300 K. The two states' parabolas cross 0.36 eV up, which is the classical barrier to capture without light. Any error in HSE06's gap passes into these energies. Stiff modes rule the phonons' mean energy, so the Huang–Rhys factor is a lower bound. In our tests in GaN, this method's emission peaks were 0.15 to 0.9 eV too low.", "By this method a hole also traps itself in the perfect crystal, by 0.46 eV, so no more than the rest of its depth binds it to the defect.", "O₂ is taken as no richer than at 1000 K and 1 bar, and all else is at 0 K. With the Fermi level less than 0.61 eV above the valence-band top its energy is below zero, so it would form until it had pushed the Fermi level back.", "The remaining notes are on the crystal's structure and ground state.", "The crystal lies 44 meV per atom above another structure of this formula, a measured one (COD 4031807) in space group P6_3/mmc."]}, "run_times": {"this_property": ["Our DFT code, r²SCAN single point (10 atoms, 98 k-points): 7 s on 4 vCPUs (AMD EPYC).", "Our DFT code, HSE06 single point with band energies (10 atoms, 98 k-points, bands at 3 k-points): 50 s on 16 vCPUs (AMD EPYC).", "Our DFT code, r²SCAN single point with band energies (10 atoms, 196 k-points, bands at 4 k-points): 9 s on 4 vCPUs (AMD EPYC).", "Our DFT code, r²SCAN DFPT Γ-point phonons, permittivity and Born charges with their ground state (10 atoms, 5×5×5 k-mesh, further k-points of its own for the field's response): 31 s on 16 vCPUs (AMD EPYC).", "pydefect, finite-size charge corrections, 19 runs: 2 to 4 s each on 4 vCPUs, summing to 44 s.", "Its runs, timed or not, include those on the perfect crystal, and any on an element, but not those behind its hull of competing phases."]}}